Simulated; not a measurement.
{"formula": "BaBeSiO4", "space_group": "Cm", "property": "band gap", "method": {"name": "HSE06, without phonons or spin–orbit coupling, but for the values that name the coupling", "program": "dft"}, "notes": ["Coordinates of k are in the reciprocal axes of the conventional cell.", "The remaining notes are on the crystal's structure and ground state.", "A real form can lie above another if it is made at high pressure or temperature. DFT can also misrank two forms, as r²SCAN puts rutile above anatase, and hcp Co above bcc."], "values": {"band_gap_eV": 6.32, "gap_type": "indirect", "valence_top_at": "zone-boundary point k = (0, 0, 0.5)", "conduction_bottom_at": "Γ", "least_direct_gap_eV": 6.38, "least_direct_gap_at": "Γ", "band_gap_with_spin_orbit_eV": 6.33}, "structure": {"cell": {"a": 8.804, "b": 5.241, "c": 5.024, "beta": 124.39}, "sites": [["Ba", "2a", 0, 0, 0], ["Be", "2a", 0.2711, 0, 0.7694], ["Si", "2a", 0.5198, 0, 0.5183], ["O", "2a", 0.3432, 0, 0.1457], ["O", "2a", 0.452, 0, 0.7595], ["O", "4b", 0.1458, 0.2491, 0.5878]], "relaxed_in": "r²SCAN", "starting_structure": "a calculated one from the Materials Project"}, "ground_state": {"method": "r²SCAN", "program": "dft", "energy_above_hull_meV_per_atom": 8, "band_gap_eV": 5.21, "magnetic_order": "none"}, "notes_on_the_results": {"notes": ["The gap with spin–orbit coupling is HSE06's, plus the 0.01 eV that the coupling adds to the gap in r²SCAN on this structure.", "The remaining notes are on the crystal's structure and ground state.", "The crystal lies 8 meV per atom above another structure of this formula, one from our own calculations in space group P6_3."], "on_the_method": {"known_error": "In our tests on 19 crystals other than halides to which it gave over 6 eV, HSE06 missed the measured gap, mostly an edge of absorption, by 0.65 eV on average, and was usually too narrow."}}, "run_times": {"this_property": ["HSE06 single point with band energies (7 atoms, 60 k-points, bands at 4 k-points): 23 s on 16 vCPUs (Intel Xeon).", "r²SCAN+SOC single point with band energies (7 atoms, 105 k-points, with a search for the band edges over many further k-points): 16 s on 16 vCPUs (AMD EPYC).", "Together these used 10 vCPU-minutes.", "Of these, the runs added for a study of the band edges with spin–orbit coupling (methods run: r²SCAN+SOC) used 4.3 vCPU-minutes.", "A calculation may also rest on runs that weren't added for it."]}}